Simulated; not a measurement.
{"series": "surface segregation, as the dopant changes (its sublattice: anion sites; crystal: GaN; face: (000-1)-2×2 with metal adatoms; cover: none)", "what_changes": "the dopant", "about": "These values are gathered from the members' own records, and the series may have further members that aren't given here. A pair of members is compared in the methods that have both. The methods disagree on it if two put it in opposite orders, each by more than any stated margin, and it's otherwise too close to tell if one is within that margin. Signs are counted likewise. A percentage is null where the mean size is within the margin. Agreement between methods doesn't show that they're right.", "quantities": [{"quantity": "the segregation energy from a deep layer to the lowest site in the outermost layer of the atoms that it replaces, with any cover left in place, in eV", "methods_and_checks": ["Plane-wave PAW DFT on slabs in the DFT code, with no zero-point terms. The structures were relaxed with r²SCAN+rVV10, and any other method is a single point on those. This sort of step missed our check against measurements. Against 6 measured segregation enthalpies on Si(001) and Ge(001), r²SCAN+rVV10 was off by 0.29 eV on average (53% of their mean size), and too low in 4. On the same structures the error was 0.30 eV (53%) in HSE06-D3(BJ), 0.26 eV (47%) in rev-vdW-DF2, 0.28 eV (51%) in RPBE. Of 9 differences over 0.3 eV between those cases, r²SCAN+rVV10 had the right sign in 8, and was off by 0.39 eV (72%) on average. The references are all one laboratory's, from growth that may not have reached equilibrium, and no compound was checked. RPBE has no dispersion term, so can put a state that dispersion binds, as it does a large adsorbed molecule, far too high. The methods' agreement is therefore also counted without it. "], "members": [{"member": "As", "r²SCAN+rVV10": -2.54, "HSE06-D3(BJ)": -2.47, "rev-vdW-DF2": -2.43, "RPBE": -2.51}, {"member": "C", "note": "Its own record lists a doubt.", "r²SCAN+rVV10": -0.78, "HSE06-D3(BJ)": -0.95, "rev-vdW-DF2": -0.6, "RPBE": -0.6}, {"member": "O", "note": "Its own record lists a doubt. Its deep reference's carrier is trapped far from the dopant, so the value depends on that depth.", "r²SCAN+rVV10": -1.08, "HSE06-D3(BJ)": -1.11, "rev-vdW-DF2": -1.09, "RPBE": -1.11}, {"member": "P", "r²SCAN+rVV10": -1.81, "HSE06-D3(BJ)": -1.77, "rev-vdW-DF2": -1.64, "RPBE": -1.65}, {"member": "S", "note": "Its own record lists a doubt. Its deep reference's carrier is trapped far from the dopant, so the value depends on that depth.", "r²SCAN+rVV10": -1.64, "HSE06-D3(BJ)": -1.57, "rev-vdW-DF2": -1.59, "RPBE": -1.6}, {"member": "Sb", "r²SCAN+rVV10": -4.83, "HSE06-D3(BJ)": -4.66, "rev-vdW-DF2": -4.65, "RPBE": -4.84}], "agreement": {"margin": 0.03, "all methods but RPBE": {"on_each_member's_sign": {"agree": 6, "disagree": 0}, "on_each_pair's_order": {"agree": 15, "disagree": 0}}, "all methods": {"on_each_member's_sign": {"agree": 6, "disagree": 0}, "on_each_pair's_order": {"agree": 15, "disagree": 0}}, "HSE06-D3(BJ) against r²SCAN+rVV10": {"on_each_member's_sign": {"agree": 6, "disagree": 0}, "on_each_pair's_order": {"agree": 15, "disagree": 0}, "mean_difference": 0.025, "mean_absolute_difference_as_percent_of_the_mean_size": 4.3, "mean_absolute_difference_in_changes_between_members_as_percent_of_their_mean_size": 8.2}, "rev-vdW-DF2 against r²SCAN+rVV10": {"on_each_member's_sign": {"agree": 6, "disagree": 0}, "on_each_pair's_order": {"agree": 15, "disagree": 0}, "mean_difference": 0.113, "mean_absolute_difference_as_percent_of_the_mean_size": 5.5, "mean_absolute_difference_in_changes_between_members_as_percent_of_their_mean_size": 5.6}, "RPBE against r²SCAN+rVV10": {"on_each_member's_sign": {"agree": 6, "disagree": 0}, "on_each_pair's_order": {"agree": 15, "disagree": 0}, "mean_difference": 0.0617, "mean_absolute_difference_as_percent_of_the_mean_size": 3.5, "mean_absolute_difference_in_changes_between_members_as_percent_of_their_mean_size": 6.3}}}, {"quantity": "the segregation energy from a deep layer to the lowest site in the second outermost layer of the atoms that it replaces, with any cover left in place, in eV", "methods_and_checks": ["Plane-wave PAW DFT on slabs in the DFT code, with no zero-point terms. The structures were relaxed with r²SCAN+rVV10, and any other method is a single point on those. This sort of step missed our check against measurements. Against 6 measured segregation enthalpies on Si(001) and Ge(001), r²SCAN+rVV10 was off by 0.29 eV on average (53% of their mean size), and too low in 4. On the same structures the error was 0.30 eV (53%) in HSE06-D3(BJ), 0.26 eV (47%) in rev-vdW-DF2, 0.28 eV (51%) in RPBE. Of 9 differences over 0.3 eV between those cases, r²SCAN+rVV10 had the right sign in 8, and was off by 0.39 eV (72%) on average. The references are all one laboratory's, from growth that may not have reached equilibrium, and no compound was checked. RPBE has no dispersion term, so can put a state that dispersion binds, as it does a large adsorbed molecule, far too high. The methods' agreement is therefore also counted without it. "], "members": [{"member": "As", "r²SCAN+rVV10": -1.61, "HSE06-D3(BJ)": -1.65, "rev-vdW-DF2": -1.61, "RPBE": -1.64}, {"member": "C", "note": "Its own record lists a doubt.", "r²SCAN+rVV10": -0.32, "HSE06-D3(BJ)": -0.37, "rev-vdW-DF2": -0.3, "RPBE": -0.31}, {"member": "O", "note": "Its own record lists a doubt. Its deep reference's carrier is trapped far from the dopant, so the value depends on that depth.", "r²SCAN+rVV10": -0.33, "HSE06-D3(BJ)": -0.3, "rev-vdW-DF2": -0.46, "RPBE": -0.62}, {"member": "P", "r²SCAN+rVV10": -1.3, "HSE06-D3(BJ)": -1.35, "rev-vdW-DF2": -1.28, "RPBE": -1.28}, {"member": "S", "note": "Its own record lists a doubt. Its deep reference's carrier is trapped far from the dopant, so the value depends on that depth.", "r²SCAN+rVV10": -1.03, "HSE06-D3(BJ)": -1.03, "rev-vdW-DF2": -1.08, "RPBE": -1.13}, {"member": "Sb", "r²SCAN+rVV10": -2.4, "HSE06-D3(BJ)": -2.4, "rev-vdW-DF2": -2.43, "RPBE": -2.49}], "agreement": {"margin": 0.03, "all methods but RPBE": {"on_each_member's_sign": {"agree": 6, "disagree": 0}, "on_each_pair's_order": {"agree": 14, "disagree": 1}}, "all methods": {"on_each_member's_sign": {"agree": 6, "disagree": 0}, "on_each_pair's_order": {"agree": 14, "disagree": 1}}, "HSE06-D3(BJ) against r²SCAN+rVV10": {"on_each_member's_sign": {"agree": 6, "disagree": 0}, "on_each_pair's_order": {"agree": 14, "disagree": 0, "too_close_to_tell": 1}, "mean_difference": -0.0183, "mean_absolute_difference_as_percent_of_the_mean_size": 2.4, "mean_absolute_difference_in_changes_between_members_as_percent_of_their_mean_size": 4.1}, "rev-vdW-DF2 against r²SCAN+rVV10": {"on_each_member's_sign": {"agree": 6, "disagree": 0}, "on_each_pair's_order": {"agree": 14, "disagree": 0, "too_close_to_tell": 1}, "mean_difference": -0.0283, "mean_absolute_difference_as_percent_of_the_mean_size": 3.6, "mean_absolute_difference_in_changes_between_members_as_percent_of_their_mean_size": 6.8}, "RPBE against r²SCAN+rVV10": {"on_each_member's_sign": {"agree": 6, "disagree": 0}, "on_each_pair's_order": {"agree": 14, "disagree": 0, "too_close_to_tell": 1}, "mean_difference": -0.08, "mean_absolute_difference_as_percent_of_the_mean_size": 7.7, "mean_absolute_difference_in_changes_between_members_as_percent_of_their_mean_size": 13.4}}}]}